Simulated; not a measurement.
{"formula": "HfMoO4", "space_group": "C2/m", "property": "relaxed structure and formation energy", "method": {"name": "r²SCAN+U (U = 2.7 eV on Mo)", "program": "our DFT code", "known_error": "On oxides and halides with a U in our tests, it missed measured formation enthalpies by 0.03 eV per atom and volumes by 1% on average. Its competing phases and elements may have used any of our builds. Put on one zero, their energies agreed within 0.13 meV per atom in nine of ten, but about one magnetic run in fifty ended in another state."}, "notes": ["A learned potential took the relaxation's first steps, and DFT finished it. No distortion of lower symmetry was looked for, except any that an order of spins or orbitals brings, so the crystal may be unstable against one.", "The values with spin–orbit coupling rest on a further run, with no atom moved and the spins started along c. All the others leave it out.", "The hull is built from a list of measured and predicted phases of these elements, in the same method. Most of those were relaxed by a learned potential and then loosely by DFT, which in a few left the potential's cell as it was.", "The energies of the metals with a U, and of O₂, F₂ and Cl₂, each have a shift that is fitted to measured formation enthalpies.", "A label such as O1 counts that element's sites, in the structure's order.", "The formation energy is relative to hcp Hf, Mo's fitted energy and O₂'s fitted energy.", "Our list of phases has no other structure of this formula, so none was compared.", "In r²SCAN+U, our DFT code puts Mo₂O₃, of which our lists have no measured sample, 0.2 eV per Mo below a mixture of Mo and MoO₂, with the metal at its fitted energy. VASP, whose U acts on other orbitals, puts it 0.1 eV above. So the energy of a reaction in which trivalent Mo changes its valence is unsure by a few tenths of an eV per Mo, which can bear on the energy above the hull.", "Its gap is called direct or indirect in the zone of the magnetic cell, which is twice as large as the crystal's primitive cell and folds its bands.", "The gap in r²SCAN+U may be too narrow, but a U on Mo or W can also open a gap in a crystal that is really a metal.", "r²SCAN+U can choose the wrong magnetic order, or give one to a crystal that really has none.", "With a U, an order of the d orbitals can distort a crystal far more than it really does."], "caution": "Some of these results are doubtful; see the notes after them.", "values": {"formation_energy_eV_per_atom": -2.921, "energy_above_hull_meV_per_atom": 56, "band_gap_eV": 1.55, "gap_is_direct": false, "least_direct_gap_eV": 1.57, "density_g_per_cm3": 7.72, "volume_Å3_per_atom": 12.13, "magnetic_order": "antiferromagnetic", "kind_of_order_is_decided_in_this_method": true, "net_moment_μB_per_formula_unit": 0.0, "formation_energy_with_spin_orbit_eV_per_atom": -2.918, "band_gap_with_spin_orbit_eV": 1.54, "dimensions_of_bonding": 3, "is_polar": false, "nearest_neighbours_Å": {"Mo–O": 2.0, "Hf–O": 2.08}, "neighbours": {"Hf": "6 O (4 at 2.08 and 2 at 2.09 Å) [HfO₆ octahedron, angles 79 to 101°]", "Mo": "6 O (2 at 2.00, 2 at 2.03 and 2 at 2.11 Å) [MoO₆ octahedron, angles 77 to 103°]", "O1": "1 Mo at 2.03 Å and 2 Hf at 2.08 Å", "O2": "2 Mo at 2.00 and 2.11 Å and 1 Hf at 2.09 Å"}, "shortest_distances_of_other_pairs_Å": {"Hf–Hf": 3.22, "Mo–Mo": 3.22, "Hf–Mo": 3.7}, "lowest_mixture_of_other_formulas": [{"formula": "HfO2", "space_group": "P2_1/c", "share_of_atoms": 0.5, "formation_energy_eV_per_atom": -3.9, "structure_is_from": "the Materials Project"}, {"formula": "MoO2", "space_group": "P4_2/mnm", "share_of_atoms": 0.5, "formation_energy_eV_per_atom": -2.052, "structure_is_from": "the Materials Project"}], "energy_above_that_mixture_meV_per_atom": 56}, "structure": {"cell": {"a": 6.747, "b": 6.711, "c": 3.216, "beta": 91.38}, "sites": [["Hf", "2a", 0, 0, 0], ["Mo", "2d", 0, 0.5, 0.5], ["O", "4h", 0, 0.1975, 0.5], ["O", "4i", 0.3098, 0, 0.0119]], "relaxed_in": "r²SCAN+U (U = 2.7 eV on Mo)", "before_relaxation": {"source": "a calculated one from the Alexandria database", "space_group": "Cmmm", "cell": {"a": 6.768, "b": 6.843, "c": 3.238}, "sites": [["Hf", "2a", 0, 0, 0], ["Mo", "2c", 0.5, 0, 0.5], ["O", "4h", 0.1975, 0, 0.5], ["O", "4i", 0, 0.3042, 0]]}}, "notes_on_the_results": {"notes": ["The crystal's relaxation began in space group Cmmm with 6 atoms in the primitive cell, and didn't keep that symmetry.", "Through its 6 O, Hf shares edges with 2 Hf, and corners with 8 Mo. Through its 6 O, Mo shares edges with 2 Mo, and corners with 8 Hf.", "Occupations of the d shells' natural orbitals, out of 1 for each spin, with U = 2.7 eV on Mo: Mo, majority 0.98, 0.97, 0.37, 0.33, 0.30 and minority 0.33, 0.30, 0.19, 0.14, 0.12.", "The electrons with a U may settle in several states, and this is the lowest that a search found in this cell. The orbitals with a U have less symmetry than the starting structure, and the atoms were free to follow.", "A U works against bonds between atoms of Mo or W, and favours moments in their place. In our tests the U stretched the Mo–Mo pairs of four halides 0.6 to 0.7 Å beyond their measured lengths, which r²SCAN alone missed by 0.2 to 0.3. It stretched two other crystals' by 0.2, and left several as they were. In this crystal, atoms of Mo or W have moments, and their polyhedra share edges or faces. Not all such neighbours really bond. But if these do, their moments, their couplings and the gap may be false, and a form with shorter bonds may be more stable. An oxide may also seem much more stable than it is: of 36 with such moments, the U lowered the energy above the hull in 28, and by over 100 meV per atom in 11."]}, "run_times": {"relaxation_and_ground_state": ["The learned potential PET-MAD, first guess at the structure, which DFT may not use (6 atoms): 18 s on 4 vCPUs (AMD EPYC).", "Our DFT code, r²SCAN+U single point, 18 runs: from 5 s (6 atoms, 128 k-points, light settings) to 26 s (24 atoms, 32 k-points, spin-polarised, light settings) on 4 vCPUs (AMD EPYC), summing to 3.5 min.", "Our DFT code, r²SCAN+U single point (24 atoms, 32 k-points, spin-polarised, light settings): 13 s on 16 vCPUs (AMD EPYC).", "Our DFT code, r²SCAN+U search for the lowest filling of the orbitals, 3 runs (spin-polarised, light settings): from 7 s (12 atoms, 18 k-points) to 55 s (6 atoms, 45 k-points) on 4 vCPUs (AMD EPYC), summing to 86 s.", "Our DFT code, r²SCAN+U relaxation, 4 runs (6 atoms): from 6 s (252 k-points, 2 steps) to 18 s (252 k-points, spin-polarised, 8 steps) on 4 vCPUs (AMD EPYC), summing to 50 s.", "Our DFT code, r²SCAN+U relaxation, 3 runs (spin-polarised): from 9 s (6 atoms, 252 k-points, 4 steps) to 31 s (12 atoms, 256 k-points, 6 steps) on 16 vCPUs (AMD EPYC), summing to 50 s.", "Our DFT code, r²SCAN+U single point with band energies, 3 runs (12 atoms, 256 k-points, spin-polarised): from 15 s (bands at 45 k-points) to 17 s (bands at 213 k-points) on 16 vCPUs (AMD EPYC), summing to 48 s.", "Our DFT code, r²SCAN+U single point with band energies (12 atoms, 36 k-points, bands at 16 k-points, spin-polarised): 16 s on 4 vCPUs (AMD EPYC).", "Our DFT code, r²SCAN+U+SOC single point with band energies (12 atoms, 36 k-points, bands at 16 k-points): 40 s on 16 vCPUs (AMD EPYC).", "Together these used 66 vCPU-minutes."]}}